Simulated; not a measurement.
{"formula": "NaPa2Cl11", "space_group": "Ibam", "property": "Bader charges", "method": {"name": "r²SCAN+rVV10, with Bader's analysis of the density", "program": "our DFT code", "known_error": "In our tests on over 100 crystals, our DFT code's and VASP's mean charges of an element differed by 0.01 e in the median, and by about 0.3 e at most, in perchlorates, where our DFT code's match a calculation with all the electrons."}, "notes": ["Sites are numbered by element in the order of the structure's list, and are given only where an element's atoms differ by 0.05 e or more.", "A Bader charge is not an oxidation state: in a salt it's usually smaller, and in an alloy it also counts how the atoms share the space.", "Our own script averages the atoms' charges, and gives any maximum of the density on a bond between two like atoms of a non-metal or metalloid to those atoms.", "The values leave out spin–orbit coupling.", "The remaining notes are on the crystal's structure and ground state.", "Few compounds of Pa have been made, so a missing competing phase is likelier than usual.", "Where empty 5f levels set the gap, that in r²SCAN+rVV10 can be far narrower than a hybrid functional's, and we haven't tested it against measurement.", "With spin–orbit coupling a gap in r²SCAN+rVV10 is usually too narrow, so it needn't be nearer the real one than the gap without."], "values": {"mean_charges_e": {"Na": 0.91, "Pa": 2.66, "Cl": -0.57}, "charges_of_unlike_sites_e": {"Cl1": -0.62, "Cl2": -0.56, "Cl3": -0.53, "Cl4": -0.6}, "mean_basin_volumes_Å3": {"Na": 10.7, "Pa": 17.7, "Cl": 33.7}}, "structure": {"cell": {"a": 10.806, "b": 13.603, "c": 13.22}, "sites": [["Na", "4a", 0, 0, 0.25], ["Pa", "8j", 0.2308, 0.4216, 0], ["Cl", "4d", 0.5, 0, 0], ["Cl", "8j", 0.0577, 0.8464, 0], ["Cl", "16k", 0.1584, 0.3117, 0.1397], ["Cl", "16k", 0.2048, 0.0501, 0.1314]], "relaxed_in": "r²SCAN+rVV10", "starting_structure": "a calculated one from the Alexandria database"}, "ground_state": {"method": "r²SCAN+rVV10", "program": "our DFT code", "energy_above_hull_meV_per_atom": 70, "magnetic_order": "none"}, "notes_on_the_results": {"notes": ["The basins leave out 14% of the cell, where the density is under 0.001 electrons per bohr³."]}, "run_times": {"this_property": ["Our DFT code, r²SCAN+rVV10 single point with Bader charges (28 atoms, 45 k-points): 66 s on 16 vCPUs (Intel Xeon)."]}}